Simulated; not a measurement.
{"property": "core-level binding energies and their shifts (XPS)", "surface": "bare Al(111)", "species": "CO2 (carbon dioxide), after a reaction on the surface. It is split into O (bonded to the surface's Al) and CO (bonded to the surface's Al). Within the adsorbate 1 C–O bond opened.", "structure_from": "r²SCAN+rVV10 in our DFT code relaxed it, after a search with a learned potential. That search was for the whole adsorbate and met this product on the way, so other products may lie lower, and the barrier to it wasn't calculated. In that functional it lies at -1.89 eV from the clean slab and the free adsorbate.", "series": ["Core levels of the products of the adsorption of oxidants on bare Al(111), changing the oxidant", "Core levels of the products of the adsorption of CO2 on the close-packed faces of bare metals, changing the metal"], "slab": "The slab was cut from the bulk crystal, with 4 atomic layers. The lowest 2 are held at the bulk's places. Here its cell has 64 Al, 2 O and C in all, on 1.10 nm², which makes 0.91 of the added species per nm².", "definition": "A binding energy is the energy that takes one electron out of that atom's core shell, with the other electrons relaxed and the nuclei held, as in the main line of an X-ray photoelectron spectrum (XPS). It counts from the Fermi level. For a shift from a gas, the clean face's work function is added. A shift is this line less the other, so that a positive one is a higher binding energy. Its initial-state part is the change in the depth of the shell's Kohn–Sham level without a hole, and its final-state part is the rest, which is negative where the hole is better screened. Satellites, multiplets and vibrations are left out.", "method": "Plane-wave PAW DFT in VASP 6.6.1, in r²SCAN, RPBE and PBEsol, all on that one structure, with a cutoff of 450 eV, real-space projectors, Gaussian smearing of 0.15 eV, a Γ-centred 3×3 mesh, and the Coulomb kernel cut off across the vacuum. The PAW files are Al_GW, O and C. Each energy is the difference of two self-consistent total energies, with and without the hole (ΔSCF). The hole is spherical and has no spin, and the rest of the core is frozen. The runs have no spin. The electron goes to the Fermi level. Our own classical correction, for a charge and its mirror image with the calculated dipole, takes out the repulsion of the hole's periodic images. Charges are Bader's, from critic2, and count the hole's own. They're only a rough guide to a shift, since a hole makes its atom's basin swell, and the border between two atoms of one element moves easily. So a species' gain of Bader electrons overstates what the hole draws from the slab, most of all where its atom is bonded to the surface. A bond here is a distance within about 0.4 Å of the sum of two covalent radii.", "scale": "The calculation gives only differences, so each functional is made to match one measured line of each element, which no shift depends on: O 1s at 539.9 eV in H2O gas (as given by Ozaki et al., 2016); C 1s at 290.84 eV in CH4 gas (as given by Wang and Chong, 2025); Al 2p3/2 at 72.7 eV from the Fermi level in aluminium (as given by Preobrajenski et al., 2021).", "known_errors": "Our lab check was on faces of metals, clean and with atoms or small molecules. r²SCAN missed 19 measured shifts of the substrate's own top atoms by 0.07 eV on average, or 20% of their mean size (RPBE by 0.06 eV and PBEsol by 0.06 eV), and by 0.1 at most, and had the right sign in 15 of the 15 of 0.2 eV or more. It missed 34 binding energies by 0.20 eV on average, or 0.05% (RPBE by 0.26 eV and PBEsol by 0.27 eV), and by 0.7 at most. In a change of those from one species or surface to another it missed by 0.29 eV, or 23% of the changes' mean size. That met our own marks. It had no case like this one, with such a species on this sort of substrate, so these values' errors may be larger. On the molecules by which we chose the PAW files, r²SCAN's shifts differed on average from those of all-electron PySCF, whose whole core relaxes, by 0.03 eV for O (2%; 8 molecules; 0.05 eV in the final-state part alone), 0.05 eV for C (1%; 10 molecules; 0.03 eV in the final-state part alone) and 0.15 eV for Al (6%; 6 molecules; 0.09 eV in the final-state part alone). In tests on Al, Cu or Ru, a line moved by 0.02 eV on average and 0.07 at most with the holes twice as far apart, at the same coverage (6 holes, in PBEsol); by 0.01 eV on average and 0.02 at most with a finer k-mesh (6 holes, in PBEsol); by 0.04 eV on average and 0.14 at most with a cutoff of 600 eV and exact projectors (6 holes, in r²SCAN). At the top of a tall species the holes' distance moved one by 0.11 eV. No thicker slab of a metal was tested. No shift of a surface species from a free molecule was checked against measurements, and such a one also has the error of the face's vacuum level. The lines are for this coverage, and include the field of the species in the other cells. In three PBEsol tests outside metals, a quarter of the coverage moved a line by 0.14 to 0.37 eV, or 14 to 27% of the species' change to the vacuum level. A line also depends on its structure: bonds 0.02 Å shorter moved one molecule's Hf 4f by 0.22 eV.", "substrate": {"about": "Its own lines are of a hole in a supercell of 64 atoms of the bulk crystal, at the slab's calculated lattice. The scales' crystals have lattices of their own, so even a pure metal's line can differ a little from the one that sets its scale.", "binding_energy_eV": {"Al 2p3/2": {"r²SCAN": 72.65, "RPBE": 72.64, "PBEsol": 72.64}}, "clean_face's_work_function_eV": {"r²SCAN": 4.07, "RPBE": 3.97, "PBEsol": 4.1}, "work_function_with_the_species_in_r²SCAN_eV": 4.14}, "lines": [{"line": "O 1s", "atom": "O1", "which_is": "O, bonded to 3 Al of the surface", "atoms_like_it_with_itself": 1, "bond_lengths_ang": {"surface Al": [1.83, 1.83, 1.84]}, "height_over_the_clean_face's_outermost_heavy_atom_ang": 0.8, "binding_energy_eV": {"r²SCAN": 530.89, "RPBE": 530.82, "PBEsol": 531.03}, "shifts": [{"from": "free CO2's O bonded to C", "eV": {"r²SCAN": -6.48, "RPBE": -6.47, "PBEsol": -6.29}, "initial-state_part_in_r²SCAN_eV": -1.87, "final-state_part_in_r²SCAN_eV": -4.61}], "in_r²SCAN": {"bader_charge_without_and_with_the_hole_e": [-1.76, -1.07], "species'_gain_of_bader_electrons_with_the_hole": 0.38, "correction_for_the_hole's_images_already_included_eV": 0.0}}, {"line": "C 1s", "atom": "C2", "which_is": "C in CO, bonded to O, and to Al of the surface", "atoms_like_it_with_itself": 1, "bond_lengths_ang": {"O": [1.14], "surface Al": [2.04]}, "height_over_the_clean_face's_outermost_heavy_atom_ang": 2.2, "binding_energy_eV": {"r²SCAN": 285.82, "RPBE": 285.62, "PBEsol": 285.84}, "shifts": [{"from": "free CO2's C bonded to 2 O", "eV": {"r²SCAN": -7.74, "RPBE": -7.57, "PBEsol": -7.43}, "initial-state_part_in_r²SCAN_eV": -1.62, "final-state_part_in_r²SCAN_eV": -6.12}], "in_r²SCAN": {"bader_charge_without_and_with_the_hole_e": [0.68, -0.01], "species'_gain_of_bader_electrons_with_the_hole": 1.13, "correction_for_the_hole's_images_already_included_eV": 0.0}}, {"line": "O 1s", "atom": "O3", "which_is": "O in CO, bonded to C", "atoms_like_it_with_itself": 1, "bond_lengths_ang": {"C": [1.14]}, "height_over_the_clean_face's_outermost_heavy_atom_ang": 3.3, "binding_energy_eV": {"r²SCAN": 532.65, "RPBE": 532.56, "PBEsol": 532.65}, "shifts": [{"from": "free CO2's O bonded to C", "eV": {"r²SCAN": -4.73, "RPBE": -4.73, "PBEsol": -4.68}, "initial-state_part_in_r²SCAN_eV": 0.41, "final-state_part_in_r²SCAN_eV": -5.14}], "in_r²SCAN": {"bader_charge_without_and_with_the_hole_e": [-1.13, -0.75], "species'_gain_of_bader_electrons_with_the_hole": 1.11, "correction_for_the_hole's_images_already_included_eV": 0.0}}, {"line": "Al 2p3/2", "atom": "Al4", "which_is": "surface Al bonded to 7 Al, and to O and C of the species", "atoms_like_it_with_itself": 1, "bond_lengths_ang": {"Al": "2.82 to 3.01", "species O": [1.84], "species C": [2.04]}, "height_over_the_clean_face's_outermost_heavy_atom_ang": 0.3, "binding_energy_eV": {"r²SCAN": 73.4, "RPBE": 73.37, "PBEsol": 73.33}, "shifts": [{"from": "the substrate's own line", "eV": {"r²SCAN": 0.75, "RPBE": 0.73, "PBEsol": 0.69}, "initial-state_part_in_r²SCAN_eV": 0.49, "final-state_part_in_r²SCAN_eV": 0.26}], "in_r²SCAN": {"bader_charge_without_and_with_the_hole_e": [1.21, 0.24], "correction_for_the_hole's_images_already_included_eV": 0.0}}, {"line": "Al 2p3/2", "atom": "Al5", "which_is": "surface Al bonded to 9 Al, and to O of the species", "atoms_like_it_with_itself": 2, "bond_lengths_ang": {"Al": "2.76 to 2.95", "species O": [1.83]}, "height_over_the_clean_face's_outermost_heavy_atom_ang": 0.1, "binding_energy_eV": {"r²SCAN": 73.1, "RPBE": 73.11, "PBEsol": 73.1}, "shifts": [{"from": "the substrate's own line", "eV": {"r²SCAN": 0.45, "RPBE": 0.46, "PBEsol": 0.46}, "initial-state_part_in_r²SCAN_eV": 0.35, "final-state_part_in_r²SCAN_eV": 0.1}], "in_r²SCAN": {"bader_charge_without_and_with_the_hole_e": [0.69, -0.51], "correction_for_the_hole's_images_already_included_eV": 0.0}}], "agreement_of_the_functionals": {"shifts_whose_sign_they_agree_on": 5, "shifts_whose_sign_they_disagree_on": 0, "their_mean_span": "0.12 eV, or 3% of the shifts' mean size"}, "clean_face's_top_atoms'_binding_energies_in_r²SCAN_eV": ["Al bonded to 9 Al, 0.0 Å deep: 72.58", "Al bonded to 12 Al, 2.3 Å deep: 72.63"], "structure": {"about": "In Å, with z along the outward normal. The atoms with lines are numbered, and the rest of the species and the slab's nearest atoms follow.", "cell_ang": [[11.281, 0.0, 0.0], [-5.641, 9.77, 0.0], [0.0, 0.0, 21.0]], "atoms": ["O1 0.00 0.00 0.00", "C2 -2.18 1.28 1.39", "O3 -2.57 1.52 2.44", "Al4 -1.53 0.89 -0.50", "Al5 -0.05 -1.66 -0.77", "Al 1.41 0.87 -0.77", "Al 1.35 -4.04 -0.76", "Al -1.47 -4.04 -0.77", "Al -2.90 3.33 -0.82", "Al -4.33 0.85 -0.82", "Al -0.04 -3.24 -3.11", "Al -2.90 -1.61 -0.86", "Al -1.46 -0.76 -3.10", "Al 2.81 -1.62 -0.84", "Al -0.06 3.32 -0.86", "Al 1.38 -0.80 -3.11", "Al -2.85 1.65 -3.10", "Al -0.07 1.64 -3.10"]}, "run_times": ["the ground state of a slab in VASP, in PBEsol and then RPBE and then r²SCAN (67 atoms): 624 s on 16 vCPUs (Intel Xeon).", "a core hole of a slab in VASP, in PBEsol and then RPBE and then r²SCAN, 5 runs (67 atoms): 376 to 1,299 s each on 16 vCPUs (AMD EPYC, Intel Xeon)."]}